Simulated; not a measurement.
{"formula": "BeSiN2", "space_group": "I-42d", "property": "surface energy and band edges", "of": {"face": "(1 1 0)", "termination": "BeSiN2, with BeSiN2 at 1.43 Å beneath it as cut"}, "method": {"name": "r²SCAN on a slab, with HSE06 for the band edges that are marked so", "program": "dft", "known_error": "In our tests on ten faces, ionisation energies were on average 0.4 eV off in HSE06 and 0.8 in r²SCAN, and up to 1.1 and 1.7 too low (MgO), and seven faces' affinities 0.3 and 0.4 eV off on average, and up to 0.9 and 1.2; the surface energy is untested."}, "notes": ["The band edges are the crystal's own, and leave out the face's states in the gap.", "The cut breaks 8.6 Be–N (1.77 Å) and 8.6 Si–N (1.74 Å) bonds per nm², for the two new faces together.", "The slab is bare and stoichiometric. A learned potential (PET-OMat) chose its cut and starting positions, from which r²SCAN relaxed it, with its middle held. A reconstruction may have been missed.", "The remaining notes are on the crystal's structure and ground state.", "The gap in r²SCAN is typically 20 to 30% too narrow, by our tests."], "values": {"surface_energy_J_per_m2": 2.72, "ionisation_energy_eV": 7.13, "electron_affinity_eV": 2.93, "ionisation_energy_hse06_eV": 7.67, "electron_affinity_hse06_eV": 2.81, "gap_at_face_eV": 3.21, "filled_surface_states_above_valence_top_eV": 0.76, "empty_surface_states_below_conduction_bottom_eV": 0.24, "tensile_surface_stress_averaged_over_directions_N_per_m": -0.7, "outer_atoms_move_out_from_slab_middle_A": {"N": 0.0, "Be": -0.2, "Si": -0.21}}, "structure": {"cell": {"a": 4.051, "c": 8.116}, "sites": [["Be", "4a", 0, 0, 0], ["Si", "4b", 0, 0, 0.5], ["N", "8d", 0.2558, 0.25, 0.125]], "relaxed_in": "r²SCAN", "starting_structure": "a calculated one from the Alexandria database", "slab": {"atoms": 48, "thickness_A": 17.2, "surface_cell": {"a": 4.97, "b": 4.97, "gamma": 109.6}}}, "ground_state": {"method": "r²SCAN", "program": "dft", "energy_above_hull_meV_per_atom": 0, "magnetic_order": "none"}, "run_times": {"this_property": ["The learned potential PET-OMat, first guess at the structure, which DFT may not use (8 atoms): 10 s on 4 vCPUs (AMD EPYC).", "The learned potential PET-OMat, screening and relaxations of candidate slabs, 3 runs (at most 128 atoms): from 87 s (1 face) to 6.1 min (13 faces) on 16 vCPUs, summing to 9.0 min.", "r²SCAN relaxation in a fixed cell, 6 runs (cell with vacuum): from 12 s (32 atoms, 16 k-points, 5 steps) to 73 s (48 atoms, 8 k-points, 17 steps) on 16 vCPUs, summing to 3.6 min.", "r²SCAN single point, 9 runs: from 4 s (8 atoms, 225 k-points) to 40 s (8 atoms, 2,772 k-points) on 4 vCPUs, summing to 2.1 min.", "r²SCAN single point, 7 runs (cell with vacuum): from 9 s (48 atoms, 25 k-points) to 53 s (40 atoms, 154 k-points) on 16 vCPUs, summing to 3.1 min.", "r²SCAN single point with band energies, 3 runs (cell with vacuum): from 26 s (48 atoms, 25 k-points, bands at 38 k-points) to 96 s (80 atoms, 28 k-points, bands at 21 k-points) on 16 vCPUs, summing to 3.0 min.", "r²SCAN single point with band energies, 2 runs (8 atoms, bands at 1 k-point): 2 s (75 k-points) and 3 s (5×5×5 k-mesh) on 4 vCPUs (AMD EPYC).", "HSE06 single point with band energies (8 atoms, 75 k-points, bands at 1 k-point): 5 s on 16 vCPUs (Intel Xeon).", "HSE06 single point, 3 runs (cell with vacuum): from 38 s (64 atoms, 6 k-points) to 58 s (32 atoms, 9 k-points) on 16 vCPUs, summing to 2.3 min.", "Together these used 5.8 vCPU-hours.", "These runs were for 4 cuts of its faces together."]}}